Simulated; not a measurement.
{"formula": "CuSbS2", "space_group": "Pnma", "property": "spin–orbit splittings at the band edges", "method": {"name": "r²SCAN with spin–orbit coupling", "program": "dft", "known_error": "In our tests on 11 semiconductors with no atom heavier than tellurium, r²SCAN's split-off energies were typically 5% under the measured ones (in Carrier and Wei, arXiv:cond-mat/0403409), while its gaps are usually too narrow, and its spin splittings have had only one test against measurement (Sakano et al., arXiv:1205.3005)."}, "notes": ["The bands, and so the gap, were made self-consistent with spin–orbit coupling, with no atom moved.", "The crystal has an inversion, which with time reversal keeps every level twofold, so no band's spins are split.", "Coordinates of k are in the reciprocal axes of the conventional cell.", "The remaining notes are on the crystal's structure and ground state.", "A crystal with this formula and space group has been made, but this one began from another, predicted structure, and needn't have the same arrangement of atoms.", "r²SCAN+rVV10 puts Cu's and Ag's filled d levels too high, so such a compound's gap is typically 0.6 to 1.1 eV too narrow, and can close."], "values": {"r²SCAN_gap_without_the_coupling_eV": 0.99, "r²SCAN_gap_with_the_coupling_eV": 0.94, "valence_top_at": "near k = (0.29, 0, 0)", "conduction_bottom_at": "Γ", "valence_spin_splitting_meV": 0, "valence_spin_splitting_coefficient_α_eV_Å": 0, "conduction_spin_splitting_meV": 0, "conduction_spin_splitting_coefficient_α_eV_Å": 0}, "measured": ["Measured: band gap 1.5 eV (approximate).", "Measured: band gap 1.5 eV.", "Measured: optical gap 1.4 eV (taken as an indirect edge, at an unstated temperature, by diffuse reflectance, on a powder)."], "structure": {"cell": {"a": 14.874, "b": 3.859, "c": 6.198}, "sites": [["Cu", "4c", 0.0408, 0.25, 0.0852], ["Sb", "4c", 0.37, 0.25, 0.9823], ["S", "4c", 0.0196, 0.25, 0.7254], ["S", "4c", 0.1822, 0.25, 0.2279]], "relaxed_in": "r²SCAN+rVV10", "starting_structure": "a calculated one from the Alexandria database"}, "ground_state": {"method": "r²SCAN+rVV10", "program": "dft", "energy_above_hull_meV_per_atom": 99, "magnetic_order": "none"}, "notes_on_the_results": {"notes": ["Without the coupling, neither edge is a threefold level that lies clear of the other bands, so no split-off energy is given.", "The remaining notes are on the crystal's structure and ground state.", "Another structure of this formula, a measured one (COD 9009503) in space group Pnma too but with its atoms arranged differently, lies 97 meV per atom below the crystal."]}, "run_times": {"this_property": ["r²SCAN single point, 2 runs (16 atoms): 11 s (24 k-points) and 23 s (112 k-points) on 4 vCPUs (AMD EPYC).", "r²SCAN single point with band energies (16 atoms, 24 k-points, bands at 57 k-points): 9 s on 16 vCPUs (AMD EPYC).", "r²SCAN single point with band energies, 2 runs (16 atoms, 24 k-points): 20 s (bands at 30 k-points) and 20 s (bands at 24 k-points) on 4 vCPUs (AMD EPYC).", "r²SCAN+SOC single point with band energies (16 atoms, 24 k-points, with a search for the band edges over many further k-points): 28 s on 16 vCPUs (AMD EPYC).", "Together these used 15 vCPU-minutes."]}}